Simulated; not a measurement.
{"material": "amorphous SiO₂/largely crystalline HfO₂ with an oxide layer of 75% Sc and 25% Ti", "family": "dipole layers between amorphous silica and largely crystalline hafnia", "design": {"dopant": "Ti", "codopant": "Sc", "share": 75}, "added_cations_1e14_per_cm2": {"Sc": 5.44, "Ti": 1.81}, "method": "Learned potentials made this structure. NEP89 quenched the two films, and PET-MAD relaxed them, and then, with every mass set to 25 u, melted the middle of the stack at 5000 K, held it at 3200 K for 4.5 ps, cooled it to 1400 K in 9 ps and then to 100 K, and relaxed it. r²SCAN at 500 eV (PAW, Γ point, dipole correction) then relaxed it for up to 12 steps, towards 0.12 eV/Å. Atoms tagged 0 stayed where the potentials put them, and those tagged 2 moved as one body. The undoped stacks' and crystalline oxides' values were calculated beforehand in the DFT code, with the same PAW files. A threshold shift is the vacuum step of a blank, which is the same stack with a layer of HfO₂, less this stack's.", "check_against_measurements": "This method missed its check: for six elements, differences between mean shifts were 0.32 V off, where 0.25 was allowed and predicting no change gives 0.44. That supports a large change's direction, and not its size. The other quantities are unchecked. Measured with Sc alone, in other stacks: −0.05 V for a whole film of its oxide, with fixed charge taken out (Adachi et al., ECS Transactions 11(4), 157, 2007). Measured with Ti alone, in other stacks: about +0.25 V for 1 nm of its oxide (Maeng et al., Applied Physics Letters 96, 082905, 2010).", "limits": "There is no silicon channel, gate metal or fixed charge, and the layer was put at the interface by hand. The potentials have no explicit long-range electrostatics. PET-MAD's energies favour large dipoles more than r²SCAN's do, so it probably exaggerates differences between layers. The slab's free faces can set its gap. The melt's height is fixed by an assumed volume for each oxide, which the added thickness mostly repeats.", "note": "This is one small glass. Its step scatters from glass to glass by 0.6 to 1.2 V, depending on the layer, so only the mean of many is a prediction. A state's shares are as the DFT code divides it among the atoms, and another division would give other shares.", "zero_of_the_shifts": "The blank only adds HfO₂ to HfO₂, which should shift nothing, yet its vacuum step lies 0.26 ± 0.05 V from that of the stack with no layer, for an unknown cause. So the zero of these shifts is unsure by about that much, and those from the blank were mostly more negative than the measured ones. This layer's mean shift is negative from the blank and positive from the stack with no layer, so the calculation doesn't show which way it moves a threshold.", "threshold_shift_of_all_cells_V": {"mean": -0.134, "standard_error": 0.06, "cells": 128, "mean_from_the_stack_with_no_layer": 0.131}, "r2SCAN": {"vacuum_step_hafnia_less_silica_eV": -0.099, "slab_gap_eV": 2.825, "highest_filled_state_shares": {"O": 0.95, "Si": 0.0, "Hf": 0.05, "Ti": 0.0, "Sc": 0.0}, "lowest_empty_state_shares": {"O": 0.24, "Si": 0.01, "Hf": 0.05, "Ti": 0.66, "Sc": 0.05}, "threshold_shift_V": -0.649, "largest_force_left_eV_per_angstrom": 0.234, "dopants": {"Sc": {"effective_coordination_number": 4.35, "oxygen_bond_angstrom": 2.041, "share_of_its_oxygens_on_Si": 0.43, "share_of_its_oxygens_on_Hf": 0.57}, "Ti": {"effective_coordination_number": 4.22, "oxygen_bond_angstrom": 1.862, "share_of_its_oxygens_on_Si": 0.2, "share_of_its_oxygens_on_Hf": 0.7}}, "Si_O_Si_bridges": 43, "oxygens_on_one_Si": 10, "O_O_bonds": 0}, "structure_from_the_learned_potentials": {"cell_angstrom": [10.5, 10.5, 29.0], "elements": "O Si Si O Si Si O O O O O O O O Si Si O Si O O Si O Si O O O O O O O O O Si Si Si Si O Si O O O O O O O O O Si Si Si O O Si O Si Si Si O O Si O Si O O O O O O O O Si O O O O Hf O Hf Hf O O Hf O O Hf O O O O O O O O O Hf O O O O Hf Hf O Hf Hf Hf O O Hf O Hf O O Hf Hf Hf O Hf O Hf Hf O Hf O O O O O O O O O O O O Hf O O Hf O O Hf Hf O O O Ti Sc Sc O O Ti O O Sc O O O O Sc Sc Sc O O O O", "tags": "001111010100100111101010100001111000001110011111100001000101111000001001212112212111211222221112121212211222212222211212111111122121111222211212111111111111111111111", "positions_angstrom": [[3.792, 8.636, 7.808], [7.759, 6.128, 6.075], [9.91, 1.027, 9.538], [7.787, 1.281, 12.91], [10.477, 8.714, 9.034], [1.791, 10.089, 10.78], [2.529, 9.743, 5.879], [3.876, 5.041, 9.948], [0.84, 8.974, 7.682], [9.67, 7.333, 9.162], [9.82, 1.981, 8.21], [0.315, 0.647, 6.19], [1.07, 8.74, 10.256], [5.934, 2.507, 5.784], [5.158, 8.145, 8.549], [6.517, 1.959, 12.117], [10.002, 2.873, 12.89], [3.172, 1.284, 9.172], [4.178, 4.592, 14.473], [5.305, 6.587, 8.167], [0.991, 9.894, 13.582], [7.894, 6.068, 7.686], [2.748, 4.092, 10.659], [7.062, 10.428, 5.738], [6.628, 3.398, 9.398], [6.581, 5.103, 5.626], [7.075, 1.338, 7.936], [5.059, 8.904, 5.501], [7.426, 7.683, 5.666], [5.406, 8.257, 10.142], [5.169, 7.128, 12.514], [6.214, 1.277, 10.649], [7.203, 4.431, 10.485], [0.003, 4.905, 6.214], [1.467, 10.311, 6.963], [2.9, 5.617, 6.008], [6.392, 8.9, 7.806], [5.436, 4.038, 6.092], [3.342, 3.818, 12.151], [7.019, 3.562, 11.885], [9.059, 1.61, 10.782], [0.161, 3.307, 6.06], [8.515, 2.015, 5.888], [7.577, 8.028, 11.849], [1.019, 3.46, 17.441], [0.831, 0.838, 10.356], [2.543, 2.546, 14.341], [9.318, 1.504, 12.414], [6.097, 1.856, 9.123], [7.073, 1.446, 6.318], [10.377, 5.223, 7.812], [4.625, 1.343, 8.516], [3.629, 8.592, 6.172], [8.743, 4.925, 10.003], [6.535, 8.962, 6.167], [9.963, 1.967, 6.59], [4.356, 5.309, 8.431], [2.784, 2.7, 9.828], [9.2, 5.596, 5.492], [2.901, 4.0, 13.687], [3.227, 0.033, 10.219], [6.185, 7.374, 11.293], [9.478, 9.997, 9.165], [1.372, 5.433, 5.54], [4.016, 4.548, 5.421], [2.956, 5.472, 7.633], [5.168, 4.098, 7.707], [2.117, 0.875, 8.037], [10.15, 0.201, 13.037], [3.246, 7.139, 5.6], [9.157, 5.873, 8.665], [5.233, 1.696, 13.053], [4.264, 7.403, 23.579], [2.529, 0.833, 17.402], [0.767, 10.217, 23.534], [3.536, 6.952, 17.208], [4.055, 9.421, 19.961], [0.766, 3.597, 22.044], [4.267, 8.849, 22.057], [8.174, 9.319, 15.133], [6.018, 5.012, 21.563], [2.938, 0.734, 19.505], [9.387, 6.409, 19.064], [4.627, 2.138, 16.019], [4.265, 3.596, 22.047], [6.803, 4.579, 15.145], [2.462, 6.98, 15.411], [6.018, 10.262, 21.573], [0.765, 4.962, 23.52], [7.764, 10.216, 23.534], [7.768, 4.963, 23.52], [2.516, 5.011, 21.564], [8.18, 3.678, 19.748], [3.514, 4.835, 17.174], [2.297, 4.199, 18.862], [7.763, 2.159, 23.575], [6.044, 4.638, 17.978], [7.763, 7.403, 23.578], [5.159, 0.719, 18.535], [6.015, 6.258, 23.15], [6.506, 8.211, 16.168], [4.264, 2.157, 23.578], [0.766, 8.85, 22.06], [8.483, 5.611, 15.64], [8.701, 0.237, 16.483], [2.516, 2.482, 21.762], [9.516, 7.736, 21.768], [7.766, 8.85, 22.058], [9.514, 10.262, 21.578], [7.732, 5.338, 18.762], [6.015, 7.736, 21.767], [2.515, 10.263, 21.575], [9.515, 6.257, 23.15], [9.514, 1.015, 23.159], [2.515, 6.258, 23.15], [10.484, 1.056, 16.06], [0.411, 7.37, 18.401], [0.766, 2.159, 23.574], [5.921, 9.498, 19.277], [6.015, 1.011, 23.156], [10.428, 6.52, 16.25], [9.736, 10.157, 19.541], [1.266, 4.676, 10.878], [7.004, 9.802, 17.428], [8.82, 4.333, 17.3], [7.659, 6.771, 17.041], [5.153, 10.057, 15.506], [9.515, 2.484, 21.764], [4.27, 10.215, 23.531], [7.272, 1.609, 16.261], [4.267, 4.962, 23.52], [3.467, 2.705, 19.454], [10.005, 9.275, 17.579], [0.652, 3.682, 19.903], [5.204, 4.062, 16.336], [9.516, 5.011, 21.562], [6.014, 2.483, 21.763], [7.764, 3.598, 22.045], [2.516, 7.737, 21.767], [0.566, 8.664, 19.909], [9.74, 3.011, 18.647], [2.516, 1.013, 23.157], [7.843, 9.18, 19.915], [0.766, 7.403, 23.578], [1.539, 4.962, 13.772], [0.914, 6.642, 14.734], [5.591, 5.995, 13.999], [4.05, 0.951, 14.37], [1.968, 10.406, 14.786], [7.325, 7.044, 14.524], [5.748, 0.787, 16.779], [6.487, 5.863, 10.675], [2.072, 6.218, 18.688], [8.635, 8.14, 13.493], [2.186, 8.413, 17.515], [0.916, 0.828, 19.47], [5.039, 6.825, 15.734], [5.236, 8.004, 17.948], [1.635, 2.154, 16.136], [10.476, 4.654, 12.352], [1.332, 9.927, 16.729], [2.046, 9.904, 12.361], [9.597, 6.008, 13.754], [8.945, 1.179, 18.419], [0.366, 8.408, 13.941]]}, "structure_after_r2SCAN": {"cell_angstrom": [10.5, 10.5, 29.0], "elements": "O Si Si O Si Si O O O O O O O O Si Si O Si O O Si O Si O O O O O O O O O Si Si Si Si O Si O O O O O O O O O Si Si Si O O Si O Si Si Si O O Si O Si O O O O O O O O Si O O O O Hf O Hf Hf O O Hf O O Hf O O O O O O O O O Hf O O O O Hf Hf O Hf Hf Hf O O Hf O Hf O O Hf Hf Hf O Hf O Hf Hf O Hf O O O O O O O O O O O O Hf O O Hf O O Hf Hf O O O Ti Sc Sc O O Ti O O Sc O O O O Sc Sc Sc O O O O", "tags": "001111010100100111101010100001111000001110011111100001000101111000001001212112212111211222221112121212211222212222211212111111122121111222211212111111111111111111111", "positions_angstrom": [[3.792, 8.636, 7.808], [7.759, 6.128, 6.075], [9.828, 1.027, 9.533], [7.598, 1.422, 12.9], [10.494, 8.729, 9.053], [1.712, 10.221, 10.864], [2.529, 9.743, 5.879], [3.867, 5.071, 9.937], [0.84, 8.974, 7.682], [9.709, 7.327, 9.166], [9.82, 1.981, 8.21], [0.315, 0.647, 6.19], [1.049, 8.845, 10.31], [5.934, 2.507, 5.784], [5.158, 8.145, 8.549], [6.325, 2.078, 12.116], [9.795, 2.985, 12.692], [3.162, 1.33, 9.167], [3.795, 4.587, 14.446], [5.305, 6.587, 8.167], [0.684, 9.974, 13.583], [7.894, 6.068, 7.686], [2.648, 4.159, 10.553], [7.062, 10.428, 5.738], [6.689, 3.417, 9.339], [6.581, 5.103, 5.626], [7.075, 1.338, 7.936], [5.059, 8.904, 5.501], [7.426, 7.683, 5.666], [5.295, 8.314, 10.122], [4.997, 7.062, 12.368], [6.098, 1.364, 10.651], [7.142, 4.484, 10.45], [0.003, 4.905, 6.214], [1.467, 10.311, 6.963], [2.9, 5.617, 6.008], [6.392, 8.9, 7.806], [5.436, 4.038, 6.092], [3.177, 3.884, 12.054], [6.833, 3.671, 11.847], [8.863, 1.57, 10.699], [0.161, 3.307, 6.06], [8.515, 2.015, 5.888], [7.422, 8.096, 11.752], [0.939, 3.472, 17.24], [0.728, 0.927, 10.387], [2.146, 2.546, 14.058], [9.107, 1.59, 12.332], [6.09, 1.886, 9.112], [7.073, 1.446, 6.318], [10.377, 5.223, 7.812], [4.625, 1.343, 8.516], [3.629, 8.592, 6.172], [8.736, 4.956, 10.033], [6.535, 8.962, 6.167], [9.963, 1.967, 6.59], [4.356, 5.309, 8.431], [2.739, 2.776, 9.707], [9.2, 5.596, 5.492], [2.587, 4.027, 13.545], [3.155, 0.166, 10.315], [6.065, 7.387, 11.236], [9.463, 9.989, 9.134], [1.372, 5.433, 5.54], [4.016, 4.548, 5.421], [2.956, 5.472, 7.633], [5.168, 4.098, 7.707], [2.117, 0.875, 8.037], [9.91, 0.298, 12.965], [3.246, 7.139, 5.6], [9.157, 5.873, 8.665], [5.006, 1.842, 12.983], [3.754, 7.137, 23.275], [2.263, 0.868, 17.366], [0.256, 9.951, 23.23], [3.191, 6.973, 17.016], [3.557, 9.359, 19.651], [0.256, 3.331, 21.74], [3.756, 8.583, 21.753], [7.802, 9.305, 14.974], [5.508, 4.746, 21.259], [2.564, 0.748, 19.374], [9.162, 6.206, 18.813], [4.0, 2.133, 15.86], [3.755, 3.33, 21.743], [6.431, 4.525, 14.989], [2.16, 6.888, 15.2], [5.508, 9.996, 21.269], [0.255, 4.697, 23.216], [7.253, 9.95, 23.23], [7.258, 4.698, 23.216], [2.006, 4.745, 21.26], [8.045, 3.306, 19.332], [3.361, 4.915, 17.167], [1.989, 4.245, 18.817], [7.253, 1.893, 23.271], [5.847, 4.406, 17.827], [7.253, 7.138, 23.274], [4.699, 0.715, 18.367], [5.505, 5.993, 22.846], [6.298, 8.033, 16.079], [3.754, 1.891, 23.274], [0.256, 8.585, 21.756], [8.204, 5.449, 15.39], [8.171, 0.325, 16.292], [2.006, 2.216, 21.458], [9.006, 7.47, 21.464], [7.255, 8.584, 21.754], [9.004, 9.997, 21.274], [7.626, 4.984, 18.495], [5.505, 7.47, 21.463], [2.005, 9.997, 21.271], [9.005, 5.992, 22.846], [9.004, 0.749, 22.855], [2.005, 5.992, 22.846], [10.006, 1.345, 16.28], [0.034, 7.276, 18.06], [0.255, 1.893, 23.27], [5.445, 9.464, 19.041], [5.505, 0.746, 22.852], [10.086, 6.486, 15.98], [9.13, 9.92, 19.259], [1.164, 4.751, 10.666], [6.503, 9.806, 17.164], [8.661, 4.13, 16.923], [7.393, 6.574, 16.848], [4.59, 10.154, 15.214], [9.004, 2.218, 21.46], [3.759, 9.949, 23.227], [6.675, 1.637, 16.037], [3.756, 4.696, 23.216], [3.208, 2.76, 19.428], [9.473, 9.181, 17.3], [0.332, 3.429, 19.623], [4.895, 3.951, 16.243], [9.006, 4.745, 21.258], [5.504, 2.217, 21.459], [7.254, 3.332, 21.741], [2.006, 7.471, 21.463], [0.09, 8.549, 19.61], [9.629, 2.602, 18.227], [2.005, 0.748, 22.853], [7.339, 8.927, 19.617], [0.255, 7.137, 23.274], [1.252, 5.008, 13.515], [0.622, 6.647, 14.5], [5.265, 5.934, 13.902], [3.65, 0.965, 14.056], [1.395, 10.54, 14.914], [7.055, 6.954, 14.362], [5.168, 0.756, 16.558], [6.466, 5.932, 10.536], [1.713, 6.239, 18.477], [8.39, 8.101, 13.433], [1.746, 8.417, 17.194], [0.383, 0.697, 18.984], [4.713, 6.927, 15.521], [4.893, 7.919, 17.782], [1.489, 2.136, 15.972], [10.242, 4.751, 12.057], [0.812, 10.079, 16.942], [1.908, 10.121, 12.482], [9.323, 6.001, 13.498], [8.334, 0.963, 18.245], [0.112, 8.446, 13.741]]}, "run_times": ["melt and quench of 2 cells with the learned potential PET-MAD, 64 runs (165 atoms): 2,443 to 5,454 s each on 4 vCPUs (AMD EPYC, Intel Xeon).", "r²SCAN relaxation, 128 runs (165 atoms): 82 to 1,142 s each on 16 vCPUs (AMD EPYC, Intel Xeon).", "HSE06 single point, 4 runs (165 atoms): 401 to 666 s each on 16 vCPUs (AMD EPYC)."]}